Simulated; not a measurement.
{"formula": "Co3Ir", "space_group": "Pm-3m", "property": "Mössbauer parameters", "of": {"nucleus": "193Ir"}, "method": {"name": "r²SCAN", "program": "dft", "known_error": "In our tests its isomer shifts missed 7 measured ones by 0.12 mm/s on average, of a range of 2.5, but none was in an alloy."}, "notes": ["The parameters are for atoms at rest. They are calculated with harder PAW data than usual. Velocities are for the γ ray of 73 keV.", "The hyperfine field rests on the calculated magnetic order, leaves out its orbital and dipolar parts, which can be as large, and isn't given as a value. It has hardly been tested at this nucleus, and may be several times off.", "The isomer shift is against Ir metal, from the density at the nucleus by a straight line that is fitted to the measured shifts of 7 sites. So few sites make the known error itself unsure, and five of them are complex ions, which we calculated in salts of our own choice.", "The values leave out spin–orbit coupling.", "The remaining notes are on the crystal's structure and ground state.", "r²SCAN puts the magnetic metals Cr, Fe and Co too low in energy beside many of their compounds, so one that has been made can seem unstable, most of all where that element is among its competing phases.", "The magnetic orders were compared without spin–orbit coupling, which is strong on Ir, and can change which is lowest.", "r²SCAN can give a metal moments that are too large, or that the real one lacks, and can choose the wrong order."], "values": {"sites": {"Ir": {"isomer_shift_mm_per_s": 0.67, "quadrupole_splitting_mm_per_s": 0, "contact_hyperfine_field_T": null}}}, "structure": {"cell": {"a": 3.639}, "sites": [["Co", "3c", 0, 0.5, 0.5], ["Ir", "1a", 0, 0, 0]], "relaxed_in": "r²SCAN", "starting_structure": "a calculated one from the Materials Project"}, "ground_state": {"method": "r²SCAN", "program": "dft", "energy_above_hull_meV_per_atom": 18, "magnetic_order": "ferromagnetic"}, "notes_on_the_results": {"notes": ["At Ir the calculation gives a contact hyperfine field of −112.9 T, counted as positive along the crystal's net spin moment.", "By Löwdin's projections, Ir's d orbitals hold 8.17 electrons. These counts move charge from anions to cations, so they compare only between sites with like neighbours, and to about 0.03 electron."]}, "run_times": {"this_property": ["r²SCAN single point with electric field gradients (4 atoms, 21,296 k-points, spin-polarised, 800 eV cutoff): 78 s on 16 vCPUs (AMD EPYC).", "r²SCAN single point with electric field gradients (4 atoms, 8,788 k-points, spin-polarised, 800 eV cutoff): 2.2 min on 4 vCPUs (AMD EPYC).", "r²SCAN single point (4 atoms, 4,394 k-points, spin-polarised): 37 s on 4 vCPUs (AMD EPYC).", "Together these used 32 vCPU-minutes."]}}